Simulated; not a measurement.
{"material": "amorphous SiO₂/largely crystalline HfO₂ with an oxide layer of 75% Ta and 25% Pm", "family": "dipole layers between amorphous silica and largely crystalline hafnia", "design": {"dopant": "Pm", "codopant": "Ta", "share": 75}, "added_cations_1e14_per_cm2": {"Pm": 1.81, "Ta": 5.44}, "method": "Learned potentials made this structure. NEP89 quenched the two films, and PET-MAD relaxed them, and then, with every mass set to 25 u, melted the middle of the stack at 5000 K, held it at 3200 K for 4.5 ps, cooled it to 1400 K in 9 ps and then to 100 K, and relaxed it. r²SCAN in our DFT code at 500 eV (PAW, Γ point, dipole correction) then relaxed it for up to 12 steps, towards 0.12 eV/Å. Atoms tagged 0 stayed where the potentials put them, and those tagged 2 moved as one body. The undoped stacks' and crystalline oxides' values were calculated beforehand in our DFT code, with the same PAW files. A threshold shift is the vacuum step of a blank, which is the same stack with a layer of HfO₂, less this stack's. The learned potential is poor for open 4f shells, so it melted La in place of Pm, and only the DFT relaxation tells the two apart. There Pm is trivalent, with its 4f electrons held in the core, so their levels are left out of the gap.", "check_against_measurements": "This method missed its check: for six elements, differences between mean shifts were 0.32 V off, where 0.25 was allowed and predicting no change gives 0.44. That supports a large change's direction, and not its size. The other quantities are unchecked. No measured shift was compared for Pm.", "limits": "There is no silicon channel, gate metal or fixed charge, and the layer was put at the interface by hand. The potentials have no explicit long-range electrostatics. PET-MAD's energies favour large dipoles more than r²SCAN's do, so it probably exaggerates differences between layers. The slab's free faces can set its gap. The melt's height is fixed by an assumed volume for each oxide, which the added thickness mostly repeats.", "note": "This is one small glass. Its step scatters from glass to glass by 0.6 to 1.2 V, depending on the layer, so only the mean of many is a prediction. A state's shares are as our DFT code divides it among the atoms, and another division would give other shares.", "caution": "Some of these results are doubtful; see the notes after them.", "zero_of_the_shifts": "The blank only adds HfO₂ to HfO₂, which should shift nothing, yet its vacuum step lies 0.26 ± 0.05 V from that of the stack with no layer, for an unknown cause. So the zero of these shifts is unsure by about that much, and those from the blank were mostly more negative than the measured ones. This layer's mean shift is negative from the blank and positive from the stack with no layer, so the calculation doesn't show which way it moves a threshold.", "threshold_shift_of_all_cells_V": {"mean": -0.23, "standard_error": 0.068, "cells": 128, "mean_from_the_stack_with_no_layer": 0.035}, "r2SCAN": {"vacuum_step_hafnia_less_silica_eV": -2.09, "slab_gap_eV": 3.939, "highest_filled_state_shares": {"O": 0.95, "Si": 0.01, "Hf": 0.03, "Ta": 0.01, "Pm": 0.01}, "lowest_empty_state_shares": {"O": 0.35, "Si": 0.0, "Hf": 0.17, "Ta": 0.48, "Pm": 0.0}, "threshold_shift_V": 0.43, "largest_force_left_eV_per_angstrom": 0.098, "dopants": {"Pm": {"effective_coordination_number": 4.67, "oxygen_bond_angstrom": 2.309, "share_of_its_oxygens_on_Si": 0.55, "share_of_its_oxygens_on_Hf": 0.27}, "Ta": {"effective_coordination_number": 4.89, "oxygen_bond_angstrom": 1.925, "share_of_its_oxygens_on_Si": 0.07, "share_of_its_oxygens_on_Hf": 0.83}}, "Si_O_Si_bridges": 44, "oxygens_on_one_Si": 8, "O_O_bonds": 0}, "structure_from_the_learned_potentials": {"cell_angstrom": [10.5, 10.5, 30.0], "elements": "O O O O O O Si O O O O Si O Si O O O O O O Si Si O O O Si O O Si Si O O Si O O O Si Si O O O Si O Si O Si O O O O O Si Si Si O O Si Si O Si O Si O Si O O O Si O O O Si O Hf Hf O O Hf O Hf Hf O O Hf O O Hf O O O O O Hf Hf Hf O O O O O O Hf O Hf O O O Hf O Hf O Hf Hf Hf O O Hf O O O O O O Hf O O O O O O O O Hf O O O Hf Hf O O Hf Hf O O O O O O Ta Pm Ta Pm O Ta O Ta O O O Ta O O O O O O Ta O O O", "tags": "01110010100100101010101110010100001011001011010001100111001001001101110112221122112222222111111122212222122211122111112121111222112112212122211111111111111111111111111111", "positions_angstrom": [[5.513, 0.102, 5.7], [9.548, 0.48, 9.781], [0.016, 6.126, 12.498], [6.444, 7.304, 10.451], [1.048, 9.253, 6.464], [4.401, 6.578, 8.589], [4.374, 3.46, 9.885], [0.268, 1.223, 5.659], [5.596, 1.024, 12.858], [9.171, 1.807, 7.645], [7.974, 6.078, 5.531], [5.531, 2.084, 14.128], [6.774, 4.021, 6.51], [9.333, 6.546, 8.273], [5.241, 2.286, 10.641], [2.059, 8.61, 8.778], [8.33, 9.158, 11.44], [5.366, 3.629, 8.591], [9.664, 6.504, 9.888], [2.837, 3.448, 9.151], [5.136, 7.694, 9.55], [8.251, 4.642, 6.31], [4.109, 4.433, 11.199], [7.902, 6.792, 12.647], [6.273, 7.838, 17.576], [6.03, 10.327, 8.714], [4.247, 4.987, 6.546], [6.248, 0.018, 10.289], [10.263, 1.562, 8.798], [2.38, 8.648, 10.339], [8.074, 7.434, 7.718], [4.642, 2.486, 6.292], [9.298, 1.867, 6.025], [9.106, 3.44, 5.588], [10.285, 0.484, 12.199], [2.879, 0.58, 6.199], [6.195, 1.221, 11.387], [0.421, 6.272, 10.963], [4.71, 0.629, 8.174], [7.489, 8.835, 5.604], [2.228, 0.733, 13.291], [4.408, 0.924, 6.584], [1.448, 7.519, 10.985], [1.47, 0.754, 11.928], [7.22, 0.104, 7.661], [4.255, 4.649, 12.837], [5.75, 8.758, 8.477], [9.016, 5.047, 7.699], [2.831, 7.26, 6.643], [1.654, 2.249, 11.261], [1.987, 10.103, 10.909], [1.318, 0.357, 6.58], [1.547, 7.996, 7.37], [1.512, 3.42, 10.134], [3.76, 8.454, 14.138], [1.242, 4.924, 10.601], [7.268, 7.373, 6.285], [4.265, 6.544, 6.967], [7.852, 1.309, 11.686], [5.257, 3.793, 6.978], [1.049, 0.831, 8.117], [5.029, 7.647, 13.643], [5.643, 7.14, 6.324], [7.098, 10.354, 6.049], [0.824, 2.684, 15.006], [3.968, 8.321, 10.504], [0.276, 7.023, 7.653], [8.964, 0.15, 11.241], [4.714, 6.183, 12.994], [0.156, 2.994, 9.368], [8.124, 0.929, 5.387], [7.209, 7.945, 11.768], [7.846, 1.847, 18.712], [0.403, 1.9, 24.182], [0.404, 7.155, 24.18], [5.656, 3.053, 24.604], [0.512, 7.814, 19.072], [7.419, 0.748, 20.485], [9.158, 8.304, 24.605], [9.155, 9.74, 23.076], [6.919, 1.232, 16.802], [9.165, 10.026, 21.016], [2.149, 8.302, 24.606], [7.403, 7.156, 24.185], [7.403, 0.65, 22.596], [3.903, 0.65, 22.594], [2.154, 4.489, 23.084], [5.654, 8.304, 24.613], [9.154, 5.862, 24.554], [5.755, 2.135, 20.42], [2.133, 4.794, 20.871], [7.294, 9.834, 15.632], [5.455, 9.092, 18.956], [9.806, 5.976, 17.303], [0.339, 1.049, 20.536], [7.26, 4.393, 19.263], [7.407, 3.377, 22.789], [3.904, 5.902, 22.598], [0.407, 5.893, 22.601], [8.492, 6.699, 18.69], [0.405, 3.367, 22.791], [3.903, 7.152, 24.185], [5.651, 0.612, 24.55], [2.153, 9.737, 23.075], [6.988, 2.036, 14.896], [0.404, 8.617, 22.782], [2.157, 5.86, 24.555], [5.655, 4.493, 23.079], [2.26, 7.357, 20.745], [3.901, 1.109, 20.515], [9.171, 7.299, 20.959], [5.653, 9.741, 23.081], [9.158, 4.491, 23.082], [7.482, 6.054, 20.468], [3.755, 7.768, 18.866], [5.878, 7.322, 20.295], [2.112, 3.692, 19.107], [1.879, 9.96, 20.848], [2.152, 3.049, 24.612], [9.058, 2.071, 20.828], [3.904, 3.375, 22.794], [7.459, 9.668, 19.184], [2.098, 2.071, 20.69], [4.066, 6.296, 20.465], [5.594, 10.118, 20.892], [9.153, 0.61, 24.549], [3.905, 8.624, 22.796], [0.403, 0.643, 22.597], [4.038, 4.964, 18.936], [9.292, 4.694, 20.75], [7.403, 5.903, 22.601], [5.94, 3.0, 17.43], [9.142, 5.766, 13.815], [9.154, 3.052, 24.609], [5.652, 5.862, 24.553], [0.736, 5.321, 18.716], [7.404, 1.906, 24.178], [9.167, 8.648, 19.432], [7.403, 8.624, 22.794], [2.152, 0.608, 24.547], [3.903, 1.902, 24.18], [0.522, 6.258, 20.528], [3.78, 2.484, 18.974], [4.479, 1.563, 15.199], [2.35, 3.919, 17.0], [6.014, 7.328, 14.916], [0.416, 5.537, 15.482], [10.401, 10.409, 18.899], [5.424, 3.584, 19.081], [9.319, 1.783, 14.23], [2.214, 8.843, 19.245], [2.991, 10.296, 15.165], [5.98, 8.543, 12.648], [10.342, 10.126, 16.882], [0.474, 10.269, 15.183], [1.745, 4.183, 15.292], [2.9, 4.463, 13.767], [0.307, 2.647, 19.041], [8.57, 6.599, 15.672], [8.973, 3.337, 19.231], [1.73, 9.48, 17.416], [9.18, 4.163, 17.489], [5.602, 0.07, 17.609], [3.648, 10.215, 19.139], [9.069, 1.024, 16.596], [8.917, 3.9, 13.711], [7.264, 8.062, 16.076], [5.582, 4.842, 20.971], [5.304, 3.562, 13.449], [9.278, 8.593, 17.133]]}, "structure_after_r2SCAN": {"cell_angstrom": [10.5, 10.5, 30.0], "elements": "O O O O O O Si O O O O Si O Si O O O O O O Si Si O O O Si O O Si Si O O Si O O O Si Si O O O Si O Si O Si O O O O O Si Si Si O O Si Si O Si O Si O Si O O O Si O O O Si O Hf Hf O O Hf O Hf Hf O O Hf O O Hf O O O O O Hf Hf Hf O O O O O O Hf O Hf O O O Hf O Hf O Hf Hf Hf O O Hf O O O O O O Hf O O O O O O O O Hf O O O Hf Hf O O Hf Hf O O O O O O Ta Pm Ta Pm O Ta O Ta O O O Ta O O O O O O Ta O O O", "tags": "01110010100100101010101110010100001011001011010001100111001001001101110112221122112222222111111122212222122211122111112121111222112112212122211111111111111111111111111111", "positions_angstrom": [[5.513, 0.102, 5.7], [9.527, 0.512, 9.797], [-0.025, 6.092, 12.469], [6.406, 7.341, 10.454], [1.048, 9.253, 6.464], [4.401, 6.578, 8.589], [4.363, 3.501, 9.871], [0.268, 1.223, 5.659], [5.503, 1.066, 12.814], [9.171, 1.807, 7.645], [7.974, 6.078, 5.531], [5.406, 2.15, 14.046], [6.774, 4.021, 6.51], [9.333, 6.546, 8.273], [5.23, 2.347, 10.645], [2.059, 8.61, 8.778], [8.298, 9.224, 11.45], [5.366, 3.629, 8.591], [9.65, 6.52, 9.886], [2.837, 3.448, 9.151], [5.1, 7.716, 9.548], [8.251, 4.642, 6.31], [4.092, 4.52, 11.142], [7.848, 6.891, 12.624], [6.063, 8.007, 17.456], [6.03, 10.327, 8.714], [4.247, 4.987, 6.546], [6.246, 0.06, 10.282], [10.263, 1.562, 8.798], [2.34, 8.677, 10.342], [8.074, 7.434, 7.718], [4.642, 2.486, 6.292], [9.298, 1.867, 6.025], [9.106, 3.44, 5.588], [10.243, 0.588, 12.227], [2.879, 0.58, 6.199], [6.161, 1.262, 11.371], [0.408, 6.284, 10.947], [4.71, 0.629, 8.174], [7.489, 8.835, 5.604], [2.258, 0.763, 13.246], [4.408, 0.924, 6.584], [1.418, 7.544, 11.005], [1.439, 0.8, 11.922], [7.22, 0.104, 7.661], [4.166, 4.76, 12.773], [5.75, 8.758, 8.477], [9.016, 5.047, 7.699], [2.831, 7.26, 6.643], [1.64, 2.292, 11.265], [1.897, 10.134, 10.889], [1.318, 0.357, 6.58], [1.547, 7.996, 7.37], [1.504, 3.442, 10.116], [3.676, 8.551, 14.124], [1.244, 4.955, 10.556], [7.268, 7.373, 6.285], [4.265, 6.544, 6.967], [7.819, 1.353, 11.723], [5.257, 3.793, 6.978], [1.049, 0.831, 8.117], [4.94, 7.754, 13.59], [5.643, 7.14, 6.324], [7.098, 10.354, 6.049], [0.646, 2.796, 14.758], [3.936, 8.365, 10.499], [0.276, 7.023, 7.653], [8.941, 0.204, 11.254], [4.628, 6.295, 12.922], [0.152, 2.999, 9.358], [8.124, 0.929, 5.387], [7.147, 8.029, 11.751], [7.677, 1.995, 18.558], [0.195, 2.103, 24.031], [0.196, 7.358, 24.03], [5.448, 3.256, 24.453], [0.332, 7.98, 18.92], [7.227, 0.924, 20.333], [8.949, 8.507, 24.454], [8.946, 9.943, 22.926], [6.729, 1.395, 16.664], [8.995, 10.225, 20.86], [1.94, 8.505, 24.456], [7.195, 7.359, 24.035], [7.195, 0.854, 22.445], [3.695, 0.853, 22.443], [1.946, 4.692, 22.933], [5.446, 8.507, 24.462], [8.946, 6.065, 24.403], [5.587, 2.326, 20.256], [1.941, 4.976, 20.732], [7.082, 9.962, 15.545], [5.263, 9.252, 18.83], [9.649, 6.086, 17.162], [0.144, 1.237, 20.391], [7.073, 4.57, 19.137], [7.199, 3.58, 22.638], [3.696, 6.105, 22.448], [0.199, 6.096, 22.45], [8.329, 6.873, 18.524], [0.197, 3.57, 22.641], [3.695, 7.356, 24.034], [5.443, 0.816, 24.4], [1.944, 9.941, 22.924], [6.886, 2.161, 14.765], [0.196, 8.82, 22.631], [1.948, 6.063, 24.404], [5.447, 4.696, 22.929], [2.059, 7.539, 20.611], [3.74, 1.303, 20.368], [8.965, 7.493, 20.805], [5.445, 9.944, 22.93], [8.949, 4.694, 22.932], [7.291, 6.256, 20.305], [3.557, 7.934, 18.731], [5.676, 7.497, 20.169], [1.917, 3.843, 18.966], [1.648, 10.132, 20.709], [1.944, 3.252, 24.461], [8.846, 2.259, 20.7], [3.696, 3.579, 22.644], [7.266, 9.804, 19.093], [1.918, 2.243, 20.537], [3.856, 6.462, 20.311], [5.4, 10.319, 20.762], [8.944, 0.813, 24.398], [3.696, 8.827, 22.645], [0.195, 0.846, 22.446], [3.833, 5.145, 18.77], [9.102, 4.886, 20.613], [7.194, 6.106, 22.45], [5.765, 3.189, 17.276], [9.058, 5.837, 13.763], [8.946, 3.255, 24.458], [5.444, 6.065, 24.402], [0.574, 5.482, 18.582], [7.196, 2.11, 24.027], [8.997, 8.84, 19.274], [7.195, 8.827, 22.644], [1.944, 0.811, 24.397], [3.695, 2.106, 24.029], [0.327, 6.437, 20.377], [3.602, 2.656, 18.829], [4.432, 1.564, 15.166], [2.132, 3.961, 16.86], [5.932, 7.39, 14.842], [0.271, 5.622, 15.371], [10.245, 10.597, 18.744], [5.226, 3.77, 18.914], [9.14, 1.907, 14.096], [2.027, 9.02, 19.116], [2.883, 10.358, 15.099], [5.912, 8.646, 12.61], [10.196, 10.327, 16.73], [0.39, 10.393, 15.058], [1.587, 4.262, 15.134], [2.784, 4.596, 13.665], [0.104, 2.829, 18.926], [8.475, 6.761, 15.578], [8.767, 3.511, 19.107], [1.598, 9.654, 17.279], [8.985, 4.302, 17.357], [5.436, 0.262, 17.552], [3.46, 10.382, 19.038], [8.91, 1.201, 16.396], [8.729, 3.999, 13.641], [7.131, 8.197, 16.0], [5.363, 5.02, 20.815], [5.151, 3.635, 13.415], [9.096, 8.829, 17.0]]}, "notes_on_the_results": {"known_limit": "Where our DFT code holds a lanthanide's 4f shell in the core, it uses pslibrary's PAW files with an added f projector. That projector was set by agreement with VASP, so a repeat in VASP isn't wholly independent. "}, "run_times": ["melt and quench of 2 cells with the learned potential PET-MAD, 64 runs (170 atoms): 2,063 to 6,745 s each on 4 vCPUs (AMD EPYC, Intel Xeon).", "r²SCAN relaxation in our DFT code, 128 runs (170 atoms): 132 to 729 s each on 16 vCPUs (AMD EPYC, Intel Xeon).", "HSE06 single point in our DFT code, 4 runs (170 atoms): 686 to 1,830 s each on 16 vCPUs (AMD EPYC, Intel Xeon)."]}